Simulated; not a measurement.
{"material": "amorphous Hf₅₉Al₃₄Ti₇ oxide", "nominal_atomic_percent": {"Al": 12.01, "Hf": 20.85, "O": 64.66, "Ti": 2.47}, "how_its_cells_were_made": "The learned potential PET-MAD-S 1.6 cooled 6 melts of about 100 atoms (starting temperature 4100 to 4400 K) at 90 to 98 K/ps, with its pressure corrected to DFT's, to 45% of their starting temperature, and then to 300 K in a few ps. VASP, in r²SCAN+rVV10 without spin, then relaxed each glass's atoms and volume at 0 K. Springs kept the hot anions from pairing. So fast a quench leaves more disorder than a real glass has, and the composition may really crystallise or unmix.", "cell": "Number 4 of 6. One cell's values scatter about the glass's.", "atoms_in_the_cell": {"Al": 12, "Hf": 20, "O": 64, "Ti": 3}, "structure": {"method": "A learned potential's quench, last relaxed in r²SCAN+rVV10 by our DFT code.", "cubic_cell_side_angstrom": 10.496, "positions_angstrom": {"Al": [[5.82, 6.77, 1.91], [4.55, 0.78, 4.36], [9.39, 9.23, 3.11], [0.37, 7.31, 1.28], [0.06, 1.39, 9.93], [6.2, 5.35, 4.23], [8.99, 9.36, 10.34], [2.89, 8.83, 1.88], [7.95, 0.94, 1.44], [3.29, 4.94, 5.65], [3.57, 0.42, 7.0], [6.61, 9.5, 3.25]], "Hf": [[1.25, 0.51, 4.57], [2.6, 1.49, 1.64], [6.47, 1.56, 7.48], [6.6, 4.93, 7.13], [8.11, 6.56, 9.62], [3.09, 5.41, 2.12], [8.49, 3.28, 9.84], [1.89, 9.39, 9.49], [8.28, 7.62, 5.82], [4.21, 8.01, 5.0], [5.6, 2.73, 1.69], [0.51, 6.5, 7.39], [8.51, 4.51, 2.46], [0.62, 3.72, 4.18], [4.66, 6.34, 9.67], [3.81, 3.21, 8.95], [0.89, 3.31, 7.38], [5.61, 9.62, 0.07], [7.66, 2.06, 4.7], [6.03, 8.7, 7.66]], "O": [[2.42, 0.27, 8.23], [4.38, 1.77, 2.91], [4.93, 9.59, 3.87], [7.04, 3.21, 6.33], [9.95, 2.02, 8.33], [1.27, 5.85, 1.05], [4.18, 2.33, 0.27], [1.37, 0.67, 0.3], [5.91, 1.09, 5.41], [7.55, 5.76, 5.47], [4.32, 9.34, 6.65], [2.57, 4.65, 4.02], [2.24, 3.61, 1.44], [3.16, 0.93, 5.38], [0.46, 4.96, 8.72], [7.26, 0.71, 3.15], [1.85, 2.83, 9.18], [6.75, 2.61, 9.11], [4.9, 4.6, 1.77], [8.11, 4.76, 8.52], [0.05, 7.93, 2.92], [2.67, 7.43, 3.08], [2.05, 8.99, 5.0], [1.56, 8.46, 0.79], [9.16, 7.02, 7.78], [2.68, 6.65, 5.74], [7.98, 8.66, 4.04], [6.47, 6.78, 8.17], [5.08, 4.7, 8.45], [7.23, 5.99, 2.79], [3.11, 5.01, 9.94], [7.71, 2.82, 1.34], [5.98, 10.47, 8.64], [0.46, 4.81, 6.04], [6.36, 6.31, 0.22], [10.38, 3.04, 0.24], [1.41, 2.08, 3.22], [9.97, 0.12, 3.88], [5.05, 5.02, 5.63], [6.26, 0.77, 0.87], [2.4, 10.29, 2.84], [8.75, 9.78, 1.57], [4.57, 8.28, 9.17], [6.19, 8.57, 1.79], [4.48, 1.85, 7.59], [7.44, 8.7, 9.73], [5.01, 6.61, 3.6], [8.82, 1.01, 10.37], [4.09, 7.02, 1.1], [10.29, 7.39, 5.53], [6.65, 3.62, 3.61], [10.24, 5.18, 3.1], [8.69, 5.04, 0.48], [7.99, 9.22, 7.04], [10.29, 9.91, 9.17], [2.81, 3.95, 7.03], [9.55, 7.63, 0.17], [0.26, 10.23, 6.4], [1.63, 7.75, 8.41], [6.07, 7.84, 5.79], [8.33, 1.15, 6.43], [9.2, 2.98, 3.8], [3.69, 9.89, 0.64], [0.74, 2.25, 5.68]], "Ti": [[1.31, 7.53, 4.44], [1.28, 4.31, 10.45], [9.47, 0.08, 7.39]]}}, "density": {"method": "The volume that VASP's r²SCAN+rVV10 gave after the learned potential's quench.", "known_error": "It was 4% from the measured density (root mean square) in 45 oxide glasses and dense films.", "g_per_cm3": 7.27}, "thermal_conductivity": {"method": "Calculated by the harmonic theory of Allen and Feldman, in r²SCAN+rVV10 without spin, by our plane-wave PAW DFT code. That relaxed the cell's atoms again at its volume, to 0.003 eV/Å, and found its force constants by perturbation theory, at 500 eV and Γ. They were interpolated to 4×4×4 wavevectors, with the long-ranged forces of the Born charges. A mode's diffusivity sums its couplings to the others by the heat flux, and we gave that sum's delta function a Gaussian's standard deviation of 1.3 meV, which is four spacings of the lower half of the modes. The modes have Bose–Einstein statistics, and the structure is frozen at every temperature. Anharmonicity, the long free paths of sound waves, any electrons' heat and a film's interfaces are left out.", "known_error": "It usually reads low, and it failed its check on films. For about 55 bulk oxide glasses at room temperature, it gave a median 0.8 of the measured value, and 0.65 to 1.1 for eight in ten. About a quarter of those were measured as diffusivities, which we multiplied by our own heat capacities. For 19 oxide and nitride films the median was 0.8 too, but that range was 0.5 to 1.6, and it predicted the changes between one laboratory's films no better than assuming none. In–Zn and In–Ga–Zn oxides read 0.45 to 0.75, and no oxide of Hf or Zr could be checked. Other temperatures are nearly unchecked, and the cold values can be much lower still, as Si₃N₄'s was at 100 K.", "at_300_k_w_per_m_k": 0.879, "along_x_y_and_z_at_300_k_w_per_m_k": [0.816, 0.92, 0.902], "by_temperature_w_per_m_k": {"100 K": 0.398, "150 K": 0.568, "200 K": 0.703, "250 K": 0.805, "300 K": 0.879, "400 K": 0.976, "500 K": 1.03, "600 K": 1.06}}, "dielectric_response": {"method": "Perturbation theory in r²SCAN+rVV10 by our DFT code, on a shifted 2×2×2 mesh, with the ions' part from the harmonic modes at Γ. One soft mode can dominate that part in a cell.", "known_error": "These weren't themselves checked against measurements. In 356 oxide cells both constants were a median 2% above those of a method in VASP, whose static constant erred by about 25% against measured oxides. That one was 1.6 to 1.8 times too high for five of nine films with much La or Zr, and only 0.4 to 0.6 of the four highest measured constants, those of Nb₂O₅, SrTa₂O₆, LaLuO₃ and a bismuth borate.", "electronic_dielectric_constant": 4.01, "static_dielectric_constant": 21.3, "mean_born_charges_e": {"Al": 3.05, "Hf": 4.93, "O": -2.33, "Ti": 4.62}}, "run_times": ["r²SCAN+rVV10 relaxation, perturbation theory with a field and Allen–Feldman sums in our DFT code (99 atoms): 621 s on 16 vCPUs (AMD EPYC)."]}